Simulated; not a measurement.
{"material": "amorphous Y₇₉Al₂₁ oxynitride with 7% N", "nominal_atomic_percent": {"Al": 8.57, "N": 4.14, "O": 55.03, "Y": 32.25}, "how_its_cells_were_made": "The learned potential PET-MAD-S 1.6 cooled 6 melts of about 98 atoms (starting temperature 3600 to 4100 K) at 78 to 91 K/ps, with its pressure corrected to DFT's, to 45% of their starting temperature, and then to 300 K in a few ps. VASP, in r²SCAN+rVV10 without spin, then relaxed each glass's atoms and volume at 0 K. Springs kept the hot anions from pairing. So fast a quench leaves more disorder than a real glass has, and the composition may really crystallise or unmix.", "cells": 6, "density": {"method": "The volume that VASP's r²SCAN+rVV10 gave after the learned potential's quench.", "known_error": "It was 4% from the measured density (root mean square) in 45 oxide glasses and dense films.", "g_per_cm3": 4.82}, "thermal_conductivity": {"method": "Calculated by the harmonic theory of Allen and Feldman, in r²SCAN+rVV10 without spin, by our plane-wave PAW DFT code. That relaxed each cell's atoms again at its volume, to 0.003 eV/Å, and found its force constants by perturbation theory, at 500 eV and Γ. They were interpolated to 4×4×4 wavevectors, with the long-ranged forces of the Born charges. A mode's diffusivity sums its couplings to the others by the heat flux, and we gave that sum's delta function a Gaussian's standard deviation of 1.1 meV, which is four spacings of the lower half of the modes. The modes have Bose–Einstein statistics, and the structure is frozen at every temperature. Anharmonicity, the long free paths of sound waves, any electrons' heat and a film's interfaces are left out.", "known_error": "It usually reads low, and it failed its check on films. For about 55 bulk oxide glasses at room temperature, it gave a median 0.8 of the measured value, and 0.65 to 1.1 for eight in ten. About a quarter of those were measured as diffusivities, which we multiplied by our own heat capacities. For 19 oxide and nitride films the median was 0.8 too, but that range was 0.5 to 1.6, and it predicted the changes between one laboratory's films no better than assuming none. In–Zn and In–Ga–Zn oxides read 0.45 to 0.75, and no oxide of Hf or Zr could be checked. Other temperatures are nearly unchecked, and the cold values can be much lower still, as Si₃N₄'s was at 100 K.", "numerical_tests": "In tests on three to fourteen oxide cells each, other k-points, a higher cutoff or HSE06 moved the value at 300 K by under 2%. Twice the atoms moved Al₂O₃'s by 2%, and SiO₂'s by −1 ± 8%. VASP's force constants, with our own sum, agreed within 3% in two cells.", "cautions": ["Some of these results are doubtful; see the notes after them."], "at_300_k_w_per_m_k": 0.9, "its_standard_error_over_the_cells": 0.01, "by_cell_at_300_k_w_per_m_k": {"1": 0.929, "2": 0.856, "3": 0.897, "4": 0.943, "5": 0.862, "6": 0.916}, "thermal_diffusivity_at_300_k_mm2_per_s": 0.391, "by_temperature_w_per_m_k": {"100 K": 0.479, "150 K": 0.654, "200 K": 0.77, "250 K": 0.848, "300 K": 0.9, "400 K": 0.963, "500 K": 0.997, "600 K": 1.02}, "notes_on_the_results": {"cautions": ["In cells 1 and 4, some interpolated modes away from Γ are imaginary, and are left out."]}}, "minimum_thermal_conductivity": {"method": "Cahill and Pohl's formula, for comparison, with the speeds of sound from Voigt's averages of VASP's r²SCAN+rVV10 elastic constants. For those a learned potential proposed how the ions follow a strain.", "known_error": "For about 75 oxides and nitrides, the value at 300 K was a median 1.0 times the measured one, and 0.7 to 1.6 for eight in ten. Such cells' Young's moduli average about a fifth under the measured ones, so the speeds are probably a tenth low.", "longitudinal_and_transverse_speeds_km_per_s": [5.8, 3.04], "at_300_k_w_per_m_k": 0.99, "at_high_temperature_w_per_m_k": 1.1}, "thermodynamics": {"method": "Our harmonic sums over the same r²SCAN+rVV10 modes of our DFT code, at constant volume.", "known_error": "They weren't checked against measurements. They leave out anharmonicity, expansion, the glass transition and the configurational entropy.", "heat_capacity_j_per_g_k": {"100 K": 0.197, "150 K": 0.302, "200 K": 0.381, "250 K": 0.437, "300 K": 0.478, "400 K": 0.528, "500 K": 0.556, "600 K": 0.573}, "vibrational_entropy_at_300_k_j_per_k_and_mole_of_atoms": 20.1, "zero_point_energy_mev_per_atom": 65.1}, "vibrations": {"method": "Our sums over the same harmonic r²SCAN+rVV10 modes and Allen–Feldman diffusivities of our DFT code, with the cells pooled. A participation ratio is 1 where all atoms share a mode's energy equally.", "known_error": "They weren't checked against measurements. In four cells of various glasses, VASP's wavenumbers agreed within about 5 cm⁻¹ (root mean square). So small a cell describes the lowest band poorly, and overstates a localised mode's participation ratio.", "columns": ["per cent of the modes", "their mean diffusivity in mm²/s", "per cent of the conductivity at 300 K", "their mean participation ratio at Γ", "per cent of the infrared intensity at Γ, by the Born charges of every cell"], "by_wavenumber_per_cm": {"0 to 50": [1.2, 1.29, 5.0, 0.17, 0.2], "50 to 100": [6.3, 0.67, 13.8, 0.28, 1.3], "100 to 150": [10.1, 0.539, 17.5, 0.3, 2.3], "150 to 200": [9.8, 0.485, 14.9, 0.34, 4.8], "200 to 250": [9.5, 0.394, 11.2, 0.41, 7.9], "250 to 300": [9.2, 0.297, 7.8, 0.44, 13.6], "300 to 350": [8.9, 0.274, 6.6, 0.38, 13.7], "350 to 400": [8.5, 0.29, 6.3, 0.37, 13.7], "400 to 450": [7.9, 0.294, 5.5, 0.34, 11.5], "450 to 500": [6.5, 0.273, 3.9, 0.33, 7.6], "500 to 550": [4.8, 0.301, 2.9, 0.32, 4.0], "550 to 600": [4.7, 0.274, 2.3, 0.28, 3.0], "600 to 650": [3.0, 0.185, 0.9, 0.15, 2.7], "650 to 700": [2.7, 0.136, 0.5, 0.11, 3.2], "700 to 750": [2.4, 0.128, 0.4, 0.1, 3.1], "750 to 800": [2.2, 0.134, 0.3, 0.08, 3.3], "800 to 850": [1.6, 0.094, 0.2, 0.06, 2.5], "850 to 900": [0.7, 0.076, 0.1, 0.04, 1.5], "900 to 950": [0.1, 0.043, 0.0, 0.02, 0.3]}}, "dielectric_response": {"method": "Perturbation theory in r²SCAN+rVV10 by our DFT code, on a shifted 2×2×2 mesh, with the ions' part from the harmonic modes at Γ. One soft mode can dominate that part in a cell, so these are medians over every cell.", "known_error": "These weren't themselves checked against measurements. In 356 oxide cells both constants were a median 2% above those of a method in VASP, whose static constant erred by about 25% against measured oxides. That one was 1.6 to 1.8 times too high for five of nine films with much La or Zr, and only 0.4 to 0.6 of the four highest measured constants, those of Nb₂O₅, SrTa₂O₆, LaLuO₃ and a bismuth borate.", "electronic_dielectric_constant": 3.91, "static_dielectric_constant": 17.7, "mean_born_charges_e": {"Al": 2.59, "N": -2.76, "O": -2.35, "Y": 3.65}}, "run_times": ["r²SCAN+rVV10 relaxation, perturbation theory with a field and Allen–Feldman sums in our DFT code, 6 runs (98 atoms): 452 to 923 s each on 16 vCPUs (AMD EPYC)."]}